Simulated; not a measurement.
{"formula": "Sc5CrRu6", "space_group": "Immm", "property": "plasma frequency and Fermi velocity", "method": {"name": "r²SCAN", "program": "The DFT code and BoltzTraP2 26.3.1", "known_error": "In our tests on 28 metals, its plasma frequencies missed the measured ones by 13% in the median and were mostly too high, most of all in the magnets Fe and FeSn, at 1.7 and 2.6 times the measured."}, "notes": ["BoltzTraP2 interpolated the bands from 9786 irreducible k-points. The sums over the Fermi surface are at 300 K, without spin–orbit coupling. The plasma frequency is Drude's, unscreened. All electrons are taken to have one mean free path λ, which isn't calculated. Correlations that make electrons heavier are left out.", "These are the figures of the magnetic order that is given, and can change much with that order.", "The remaining notes are on the crystal's structure and ground state.", "r²SCAN puts the magnetic metals Cr, Fe and Co too low in energy beside many of their compounds, so one that has been made can seem unstable, most of all where that element is among its competing phases.", "r²SCAN can give a metal moments that are too large, or that the real one lacks, and can choose the wrong order."], "structure": {"cell": {"a": 4.46, "b": 6.316, "c": 13.368}, "sites": [["Sc", "2a", 0, 0, 0], ["Sc", "4i", 0, 0, 0.3351], ["Sc", "4j", 0.5, 0, 0.1667], ["Cr", "2d", 0.5, 0, 0.5], ["Ru", "4h", 0, 0.2384, 0.5], ["Ru", "8l", 0, 0.2562, 0.1609]], "relaxed_in": "r²SCAN", "starting_structure": "a calculated one from the Alexandria database"}, "values": {"plasma_frequency_eV": 5.03, "rms_fermi_velocity_1e5_m_per_s": 5.19, "resistivity_times_mean_free_path_1e-16_ohm_m2": 11.5, "lowest_plasma_frequency_eV": 4.73, "highest_plasma_frequency_eV": 5.5, "resistivity_times_mean_free_path_along_best_axis_1e-16_ohm_m2": 9.71, "resistivity_times_mean_free_path_along_worst_axis_1e-16_ohm_m2": 13.0, "spin_polarisation_of_current_percent": -49}, "ground_state": {"method": "r²SCAN", "program": "dft", "energy_above_hull_meV_per_atom": 26, "magnetic_order": "ferromagnetic"}, "notes_on_the_results": {"notes": ["The plasma frequency is 5.50 eV along b, 4.81 along c and 4.73 along a, with a root mean square of 5.03.", "The resistivity times λ is 9.71 × 10⁻¹⁶ Ω m² along b, 12.5 along c and 13.0 along a, with a harmonic mean of 11.5.", "The mean plasma frequency is 2.54 eV for the majority spin and 4.34 eV for the minority spin, which add in squares. In these sums the two spins have 0.29 and 0.27 states per eV and atom, with root-mean-square velocities of 3.63 and 6.47 × 10⁵ m/s. With one relaxation time, the current's spin polarisation is 49%, in favour of the minority spin."]}, "run_times": {"this_property": ["r²SCAN single point with band energies, 37 runs (12 atoms, 480 k-points, spin-polarised): from 31 s (bands at 77 k-points) to 67 s (bands at 515 k-points) on 16 vCPUs (AMD EPYC), summing to 32 min.", "BoltzTraP2, band interpolation and Boltzmann transport, 4 runs (12 atoms, 19 bands): from 7 s (77 irreducible k-points) to 18 s (1,178 irreducible k-points) on 4 vCPUs, summing to 48 s.", "BoltzTraP2, band interpolation and Boltzmann transport, 2 runs (12 atoms, 20 bands): 41 s (3,306 irreducible k-points) and 5.9 min (9,786 irreducible k-points) on 32 vCPUs (AMD EPYC).", "Together these used 12 vCPU-hours."]}}